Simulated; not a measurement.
{"formula": "YHfAl", "space_group": "P4/nmm", "property": "Bader charges", "method": {"name": "r²SCAN, with Bader's analysis of the density", "program": "our DFT code", "known_error": "In our tests on over 100 crystals, our DFT code's and VASP's mean charges of an element differed by 0.01 e in the median, and by about 0.3 e at most, in perchlorates, where our DFT code's match a calculation with all the electrons."}, "notes": ["A Bader charge is not an oxidation state: in a salt it's usually smaller, and in an alloy it also counts how the atoms share the space.", "Our own script averages the atoms' charges, and gives any maximum of the density on a bond between two like atoms of a non-metal or metalloid to those atoms.", "Electrons between the atoms, as in an electride, count as an atom's unless the density has a maximum there.", "The values leave out spin–orbit coupling."], "values": {"mean_charges_e": {"Y": 1.5, "Hf": 0.3, "Al": -1.8}, "mean_basin_volumes_Å3": {"Y": 18.8, "Hf": 21.8, "Al": 33.1}}, "structure": {"origin_choice": 2, "cell": {"a": 4.3, "c": 7.975}, "sites": [["Y", "2c", 0.25, 0.25, 0.342], ["Hf", "2a", 0.75, 0.25, 0], ["Al", "2c", 0.25, 0.25, 0.7502]], "relaxed_in": "r²SCAN", "starting_structure": "a calculated one from the Alexandria database"}, "ground_state": {"method": "r²SCAN", "program": "our DFT code", "energy_above_hull_meV_per_atom": 75, "magnetic_order": "none"}, "run_times": {"this_property": ["Our DFT code, r²SCAN single point with Bader charges (6 atoms, 576 k-points): 18 s on 4 vCPUs (AMD EPYC)."]}}